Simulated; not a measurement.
{"material": "Cu(001) on NaTaO₃(001) (orthorhombic perovskite structure)", "family": "metal films on oxides and halides", "design": {"metal": "Cu(001)", "substrate": "NaTaO3(001)"}, "interface": "Cu(001) on NaTaO₃(001) (orthorhombic perovskite structure)", "metal_structure": "fcc", "model": "A clean film on a clean face, at 0 K. It is strained to a common cell with at least six of its atoms to a layer, and never to a smaller one or a multiple of that, even where the two lattices match, so it usually meets the face at many different sites. The work of adhesion is the work to part them, or twice the metal's surface energy if that is less. The contact angle follows from it by the Young–Dupré equation.", "method": "r²SCAN+rVV10 with PAW at 450 eV, in the DFT code. The learned potential PET-MAD searched for the face's reconstruction and the film's placing, and DFT relaxed the lowest that it found, with the ceramic's lower half held and the film's outer layers rigid. There is no dipole correction. Each material's crystal and surface energy, and an insulator's band edges, were calculated once beforehand, and aren't among this design's timed runs.", "check_against_measurements": {"summary": "The work of adhesion was compared with published wetting, mostly read at second hand (Harding 1970, Ogino 1973, Li 1992, Gladkikh 2015, and others). Nearly all is of liquid drops, whose works were divided by 0.78, the median ratio of the liquids' measured tensions to the calculated surface energies. On 46 pairs, changes were 0.73 J/m² off, against 0.84 for predicting none, but changes of substrate alone were no better than predicting none, and Fe, Co and Ni on silica came out about 1 J/m² too low. So the least change is supported only for a change of metal. A single contact angle, fitted to all pairs, does better, at 0.60. Pairs that reacted in the laboratory were left out, though some are allowed here, such as Ti on MgO. The angle was not scored, and the height and the barrier are unchecked. Three pairs that were found later, on Y₂O₃ and BaTiO₃, were missed by 0.4 to 0.6 J/m², and leave those figures nearly as they are. Only 16 of the listed crystals were compared, so the rest are unchecked, as are films of Sb, Bi and compounds.", "properties": {"work of adhesion": {"bar": "missed, with an error in a change of 0.73 J/m² where at most 0.45 was allowed, and 73% of signs right where 80% were needed", "least_change_taken_as_resolved": "0.8 J/m²"}}, "failed": {"a work of adhesion's change between two substrates": "an error in a change of 0.68 J/m², against a bar of 0.45 and 0.60 for predicting no change"}}, "warnings": ["A barrier below about 1 eV may be no barrier at all, since r²SCAN's Fermi level stops near its own conduction edge, which lies up to 0.8 eV below HSE06's.", "There is no Hubbard U, and no spin unless the metal is a magnet, so electrons that pass to the oxide's cations are poorly described."], "work_of_adhesion_J_per_m2": 0.92, "work_to_part_J_per_m2": 0.92, "work_to_part_before_sides_relax_J_per_m2": 1.19, "work_to_part_by_PET_MAD_J_per_m2": 0.62, "given_back_as_sides_relax_J_per_m2": {"film": 0.05, "ceramic": 0.22}, "contact_angle_degrees": 123, "metal_surface_energy_J_per_m2": 2.02, "ceramic_surface_energy_mean_of_both_faces_J_per_m2": 1.4, "first_layer_above_highest_ceramic_atom_angstrom": 1.68, "first_layer_to_nearest_ceramic_atom": {"Cu–O": {"least_angstrom": 1.96, "mean_angstrom": 2.52, "film_atoms": 20, "film_atoms_near_the_least": 9, "near_means_within_angstrom": 0.35}, "Cu–Na": {"least_angstrom": 2.77, "mean_angstrom": 3.27, "film_atoms": 20, "film_atoms_near_the_least": 9, "near_means_within_angstrom": 0.35}, "Cu–Ta": {"least_angstrom": 2.92, "mean_angstrom": 3.44, "film_atoms": 20, "film_atoms_near_the_least": 8, "near_means_within_angstrom": 0.35}}, "in_the_top_angstrom_of_a_cell_of_the_bare_face": "4 O and 2 Na", "area_angstrom2": 127.8, "film_principal_strains": [0.0314, -0.0225], "angle_as_laid_between_film_shortest_in_plane_bond_and_face_shortest_repeat_degrees": 27.8, "k_mesh": [5, 1, 1], "electron_barrier_with_HSE06_edges_eV": 0.17, "ceramic_HSE06_gap_on_its_mesh_eV": 4.28, "barrier_range_over_the_middle_atoms_eV": 0.46, "barrier_definition": "The bulk's HSE06 conduction edge, lined up on the electrostatic potential at the slab's middle atoms, less the slab's r²SCAN+rVV10 Fermi level. The range is the span of those atoms' line-ups. That span is between single sites of a thin, relaxed slab, and isn't the mean's error. In 173 test designs the innermost atoms alone moved the mean by at most about 0.25 eV.", "bulk_HSE06_and_r2SCAN_edges_seconds_on_16_CPUs": 293, "crystals": ["NaTaO₃ is indexed in Pnma, with a = 5.504 Å, b = 7.742 Å, c = 5.435 Å, as DFT relaxed it. It started from the Crystallography Open Database's entry 2310716, which PET-MAD relaxed first."], "structure_relaxed_by_PET_MAD": {"cell_angstrom": [[5.504, 0.0, 0.0], [0.0, 23.227, 0.0], [0.0, 0.0, 28.44]], "elements": ["O", "O", "O", "O", "O", "O", "O", "O", "O", "Na", "Na", "Na", "Ta", "Ta", "Ta", "Ta", "Ta", "Ta", "Na", "Na", "Na", "O", "O", "O", "O", "O", "O", "O", "O", "O", "O", "O", "O", "O", "O", "O", "O", "O", "O", "Na", "Na", "Na", "Ta", "Ta", "Ta", "Ta", "Ta", "Ta", "Na", "Na", "Na", "O", "O", "O", "O", "O", "O", "O", "O", "O", "O", "O", "O", "O", "O", "O", "O", "O", "O", "Na", "Na", "Na", "Ta", "Ta", "Ta", "Ta", "Ta", "Ta", "Na", "Na", "Na", "O", "O", "O", "O", "O", "O", "O", "O", "O", "O", "O", "O", "O", "O", "O", "O", "O", "O", "Na", "Na", "Na", "Ta", "Ta", "Ta", "Ta", "Ta", "Ta", "Na", "Na", "Na", "O", "O", "O", "O", "O", "O", "O", "O", "O", "Cu", "Cu", "Cu", "Cu", "Cu", "Cu", "Cu", "Cu", "Cu", "Cu", "Cu", "Cu", "Cu", "Cu", "Cu", "Cu", "Cu", "Cu", "Cu", "Cu", "Cu", "Cu", "Cu", "Cu", "Cu", "Cu", "Cu", "Cu", "Cu", "Cu", "Cu", "Cu", "Cu", "Cu", "Cu", "Cu", "Cu", "Cu", "Cu", "Cu", "Cu", "Cu", "Cu", "Cu", "Cu", "Cu", "Cu", "Cu", "Cu", "Cu", "Cu", "Cu", "Cu", "Cu", "Cu", "Cu", "Cu", "Cu", "Cu", "Cu", "Cu", "Cu", "Cu", "Cu", "Cu", "Cu", "Cu", "Cu", "Cu", "Cu", "Cu", "Cu", "Cu", "Cu", "Cu", "Cu", "Cu", "Cu", "Cu", "Cu"], "positions_angstrom": [[1.671, 3.806, 5.5], [1.671, 11.549, 5.5], [1.671, 19.291, 5.5], [1.671, 0.068, 5.5], [1.671, 7.81, 5.5], [1.671, 15.552, 5.5], [5.296, 5.808, 6.092], [5.296, 13.551, 6.092], [5.296, 21.293, 6.092], [2.882, 1.936, 6.284], [2.882, 9.679, 6.284], [2.882, 17.421, 6.284], [0.219, 23.192, 6.546], [0.219, 7.708, 6.546], [0.219, 15.45, 6.546], [0.219, 3.908, 6.546], [0.219, 11.651, 6.546], [0.219, 19.393, 6.546], [2.884, 5.808, 6.002], [2.884, 13.55, 6.002], [2.884, 21.293, 6.002], [5.274, 1.937, 6.453], [5.274, 9.679, 6.453], [5.274, 17.422, 6.453], [3.812, 4.049, 7.518], [3.812, 11.791, 7.518], [3.812, 19.534, 7.518], [3.812, 7.566, 7.518], [3.812, 15.309, 7.518], [3.812, 23.052, 7.518], [1.047, 4.083, 8.182], [1.047, 11.825, 8.182], [1.047, 19.568, 8.182], [1.047, 7.533, 8.182], [1.047, 15.275, 8.182], [1.047, 23.018, 8.182], [2.613, 1.936, 8.829], [2.613, 9.679, 8.829], [2.613, 17.421, 8.829], [5.495, 5.808, 9.321], [5.495, 13.55, 9.321], [5.495, 21.293, 9.321], [2.897, 0.017, 9.145], [2.897, 7.759, 9.145], [2.897, 15.502, 9.145], [2.897, 3.856, 9.145], [2.897, 11.598, 9.145], [2.897, 19.341, 9.145], [0.255, 1.936, 9.333], [0.255, 9.679, 9.333], [0.255, 17.421, 9.333], [2.808, 5.807, 9.508], [2.808, 13.55, 9.508], [2.808, 21.292, 9.508], [4.342, 3.581, 10.346], [4.342, 11.324, 10.346], [4.342, 19.066, 10.346], [4.342, 0.29, 10.346], [4.342, 8.032, 10.346], [4.342, 15.775, 10.346], [1.601, 3.654, 10.875], [1.602, 11.399, 10.867], [1.589, 19.117, 10.863], [1.6, 0.224, 10.866], [1.592, 7.973, 10.859], [1.602, 15.71, 10.884], [-0.024, 5.807, 11.69], [-0.029, 13.557, 11.665], [-0.001, 21.289, 11.697], [2.963, 1.93, 11.84], [2.962, 9.689, 11.828], [2.955, 17.418, 11.85], [0.097, 0.023, 11.977], [0.093, 7.767, 11.975], [0.091, 15.502, 11.979], [0.094, 3.856, 11.979], [0.1, 11.605, 11.977], [0.088, 19.333, 11.976], [2.747, 5.796, 11.803], [2.74, 13.541, 11.798], [2.728, 21.308, 11.797], [5.347, 1.94, 12.29], [5.349, 9.694, 12.307], [5.315, 17.404, 12.31], [3.75, 4.032, 13.008], [3.77, 11.85, 13.046], [3.726, 19.552, 12.956], [3.726, 7.586, 12.94], [3.767, 15.229, 13.071], [3.751, 23.044, 13.008], [0.959, 4.025, 13.702], [0.995, 11.824, 13.661], [0.945, 19.469, 13.684], [0.954, 7.579, 13.679], [0.971, 15.31, 13.698], [0.967, 23.102, 13.679], [2.502, 1.921, 14.543], [2.444, 9.705, 14.482], [2.541, 17.411, 14.5], [0.026, 5.818, 14.983], [0.028, 13.551, 14.929], [0.027, 21.296, 14.922], [2.811, 23.197, 14.586], [2.823, 7.745, 14.535], [2.784, 15.454, 14.61], [2.802, 3.89, 14.579], [2.816, 11.627, 14.606], [2.812, 19.386, 14.548], [0.068, 1.946, 14.79], [0.064, 9.694, 14.764], [0.035, 17.419, 14.812], [2.614, 5.824, 14.877], [2.511, 13.529, 15.08], [2.468, 21.291, 14.874], [4.173, 3.709, 15.835], [4.272, 11.454, 15.79], [4.252, 19.359, 15.719], [4.257, 0.012, 15.79], [4.258, 7.972, 15.675], [4.141, 15.583, 15.905], [6.702, 9.662, 17.653], [4.495, 8.474, 17.55], [7.714, 7.379, 17.642], [5.58, 11.936, 17.473], [8.809, 10.885, 17.524], [6.679, 15.545, 17.621], [4.513, 14.359, 17.573], [7.686, 13.242, 17.464], [5.611, 17.808, 17.732], [8.87, 16.667, 17.553], [6.703, 21.269, 17.665], [4.486, 20.09, 17.553], [7.727, 18.974, 17.634], [5.594, 23.555, 17.449], [8.819, 22.514, 17.542], [6.679, 27.12, 17.622], [4.485, 25.947, 17.556], [7.682, 24.816, 17.576], [5.606, 29.41, 17.778], [8.867, 28.279, 17.577], [8.362, 9.126, 19.347], [6.105, 7.985, 19.392], [3.899, 6.789, 19.372], [7.217, 11.458, 19.306], [5.001, 10.282, 19.329], [8.321, 14.88, 19.347], [6.109, 13.722, 19.308], [3.911, 12.614, 19.295], [7.267, 17.211, 19.372], [5.007, 16.068, 19.392], [8.364, 20.731, 19.348], [6.11, 19.588, 19.388], [3.908, 18.391, 19.371], [7.205, 23.059, 19.324], [4.999, 21.887, 19.32], [8.323, 26.494, 19.354], [6.082, 25.344, 19.331], [3.921, 24.213, 19.318], [7.266, 28.818, 19.381], [5.003, 27.669, 19.387], [6.67, 9.688, 21.16], [4.469, 8.526, 21.16], [7.771, 7.365, 21.16], [5.569, 12.01, 21.16], [8.872, 10.849, 21.16], [6.67, 15.494, 21.16], [4.469, 14.333, 21.16], [7.771, 13.172, 21.16], [5.569, 17.817, 21.16], [8.872, 16.656, 21.16], [6.67, 21.301, 21.16], [4.469, 20.14, 21.16], [7.771, 18.979, 21.16], [5.569, 23.624, 21.16], [8.872, 22.463, 21.16], [6.67, 27.108, 21.16], [4.469, 25.947, 21.16], [7.771, 24.786, 21.16], [5.569, 29.431, 21.16], [8.872, 28.27, 21.16], [8.321, 9.107, 22.94], [6.12, 7.946, 22.94], [3.918, 6.784, 22.94], [7.22, 11.43, 22.94], [5.019, 10.268, 22.94], [8.321, 14.914, 22.94], [6.12, 13.752, 22.94], [3.918, 12.591, 22.94], [7.22, 17.237, 22.94], [5.019, 16.075, 22.94], [8.321, 20.721, 22.94], [6.12, 19.559, 22.94], [3.918, 18.398, 22.94], [7.22, 23.043, 22.94], [5.019, 21.882, 22.94], [8.321, 26.528, 22.94], [6.12, 25.366, 22.94], [3.918, 24.205, 22.94], [7.22, 28.85, 22.94], [5.019, 27.689, 22.94]]}, "structure_relaxed_by_DFT": {"cell_angstrom": [[5.504, 0.0, 0.0], [0.0, 23.227, 0.0], [0.0, 0.0, 28.44]], "elements": ["O", "O", "O", "O", "O", "O", "O", "O", "O", "Na", "Na", "Na", "Ta", "Ta", "Ta", "Ta", "Ta", "Ta", "Na", "Na", "Na", "O", "O", "O", "O", "O", "O", "O", "O", "O", "O", "O", "O", "O", "O", "O", "O", "O", "O", "Na", "Na", "Na", "Ta", "Ta", "Ta", "Ta", "Ta", "Ta", "Na", "Na", "Na", "O", "O", "O", "O", "O", "O", "O", "O", "O", "O", "O", "O", "O", "O", "O", "O", "O", "O", "Na", "Na", "Na", "Ta", "Ta", "Ta", "Ta", "Ta", "Ta", "Na", "Na", "Na", "O", "O", "O", "O", "O", "O", "O", "O", "O", "O", "O", "O", "O", "O", "O", "O", "O", "O", "Na", "Na", "Na", "Ta", "Ta", "Ta", "Ta", "Ta", "Ta", "Na", "Na", "Na", "O", "O", "O", "O", "O", "O", "O", "O", "O", "Cu", "Cu", "Cu", "Cu", "Cu", "Cu", "Cu", "Cu", "Cu", "Cu", "Cu", "Cu", "Cu", "Cu", "Cu", "Cu", "Cu", "Cu", "Cu", "Cu", "Cu", "Cu", "Cu", "Cu", "Cu", "Cu", "Cu", "Cu", "Cu", "Cu", "Cu", "Cu", "Cu", "Cu", "Cu", "Cu", "Cu", "Cu", "Cu", "Cu", "Cu", "Cu", "Cu", "Cu", "Cu", "Cu", "Cu", "Cu", "Cu", "Cu", "Cu", "Cu", "Cu", "Cu", "Cu", "Cu", "Cu", "Cu", "Cu", "Cu", "Cu", "Cu", "Cu", "Cu", "Cu", "Cu", "Cu", "Cu", "Cu", "Cu", "Cu", "Cu", "Cu", "Cu", "Cu", "Cu", "Cu", "Cu", "Cu", "Cu"], "positions_angstrom": [[1.671, 3.806, 5.5], [1.671, 11.549, 5.5], [1.671, 19.291, 5.5], [1.671, 0.068, 5.5], [1.671, 7.81, 5.5], [1.671, 15.552, 5.5], [5.296, 5.808, 6.092], [5.296, 13.551, 6.092], [5.296, 21.293, 6.092], [2.882, 1.936, 6.284], [2.882, 9.679, 6.284], [2.882, 17.421, 6.284], [0.219, 23.192, 6.546], [0.219, 7.708, 6.546], [0.219, 15.45, 6.546], [0.219, 3.908, 6.546], [0.219, 11.651, 6.546], [0.219, 19.393, 6.546], [2.884, 5.808, 6.002], [2.884, 13.55, 6.002], [2.884, 21.293, 6.002], [5.274, 1.937, 6.453], [5.274, 9.679, 6.453], [5.274, 17.422, 6.453], [3.812, 4.049, 7.518], [3.812, 11.791, 7.518], [3.812, 19.534, 7.518], [3.812, 7.566, 7.518], [3.812, 15.309, 7.518], [3.812, 23.052, 7.518], [1.047, 4.083, 8.182], [1.047, 11.825, 8.182], [1.047, 19.568, 8.182], [1.047, 7.533, 8.182], [1.047, 15.275, 8.182], [1.047, 23.018, 8.182], [2.613, 1.936, 8.829], [2.613, 9.679, 8.829], [2.613, 17.421, 8.829], [5.495, 5.808, 9.321], [5.495, 13.55, 9.321], [5.495, 21.293, 9.321], [2.897, 0.017, 9.145], [2.897, 7.759, 9.145], [2.897, 15.502, 9.145], [2.897, 3.856, 9.145], [2.897, 11.598, 9.145], [2.897, 19.341, 9.145], [0.255, 1.936, 9.333], [0.255, 9.679, 9.333], [0.255, 17.421, 9.333], [2.808, 5.807, 9.508], [2.808, 13.55, 9.508], [2.808, 21.292, 9.508], [4.342, 3.581, 10.346], [4.342, 11.324, 10.346], [4.342, 19.066, 10.346], [4.342, 0.29, 10.346], [4.342, 8.032, 10.346], [4.342, 15.775, 10.346], [1.599, 3.632, 10.816], [1.609, 11.38, 10.824], [1.594, 19.106, 10.812], [1.608, 0.238, 10.818], [1.595, 7.989, 10.808], [1.6, 15.717, 10.833], [0.019, 5.805, 11.633], [0.018, 13.549, 11.625], [0.036, 21.29, 11.642], [2.979, 1.951, 11.862], [2.98, 9.66, 11.855], [2.964, 17.424, 11.885], [0.122, 0.015, 11.972], [0.123, 7.748, 11.986], [0.108, 15.492, 11.988], [0.12, 3.864, 11.988], [0.122, 11.603, 11.976], [0.112, 19.34, 11.981], [2.744, 5.793, 11.846], [2.742, 13.558, 11.823], [2.732, 21.288, 11.828], [5.387, 1.933, 12.284], [5.387, 9.689, 12.3], [5.356, 17.404, 12.297], [3.808, 4.052, 12.98], [3.822, 11.863, 13.009], [3.795, 19.568, 12.954], [3.801, 7.544, 12.942], [3.817, 15.221, 13.044], [3.811, 23.018, 12.98], [1.083, 4.058, 13.612], [1.068, 11.828, 13.614], [1.058, 19.497, 13.605], [1.085, 7.533, 13.597], [1.062, 15.288, 13.628], [1.056, 23.063, 13.614], [2.568, 1.91, 14.498], [2.545, 9.694, 14.435], [2.638, 17.412, 14.443], [0.136, 5.8, 14.887], [0.1, 13.562, 14.854], [0.121, 21.29, 14.84], [2.9, 23.196, 14.592], [2.946, 7.745, 14.595], [2.874, 15.466, 14.647], [2.929, 3.868, 14.627], [2.894, 11.622, 14.603], [2.918, 19.38, 14.6], [0.205, 1.91, 14.709], [0.198, 9.722, 14.703], [0.172, 17.416, 14.732], [2.783, 5.808, 14.921], [2.598, 13.526, 15.066], [2.566, 21.287, 14.889], [4.442, 3.627, 15.639], [4.401, 11.466, 15.696], [4.464, 19.344, 15.599], [4.405, 0.028, 15.691], [4.493, 7.989, 15.543], [4.346, 15.572, 15.774], [6.763, 9.671, 17.504], [4.504, 8.518, 17.426], [7.744, 7.412, 17.5], [5.66, 11.945, 17.354], [8.844, 10.911, 17.4], [6.75, 15.58, 17.433], [4.563, 14.37, 17.455], [7.739, 13.265, 17.33], [5.663, 17.839, 17.574], [8.904, 16.714, 17.424], [6.772, 21.27, 17.523], [4.516, 20.134, 17.436], [7.77, 18.986, 17.495], [5.679, 23.563, 17.334], [8.85, 22.559, 17.426], [6.752, 27.148, 17.436], [4.511, 25.988, 17.421], [7.736, 24.855, 17.428], [5.64, 29.436, 17.63], [8.877, 28.353, 17.469], [8.398, 9.142, 19.218], [6.14, 8.008, 19.25], [3.939, 6.812, 19.232], [7.261, 11.48, 19.168], [5.041, 10.3, 19.181], [8.366, 14.909, 19.193], [6.16, 13.764, 19.168], [3.965, 12.635, 19.15], [7.294, 17.233, 19.237], [5.053, 16.102, 19.23], [8.406, 20.744, 19.216], [6.15, 19.61, 19.248], [3.958, 18.407, 19.224], [7.25, 23.088, 19.184], [5.042, 21.912, 19.171], [8.362, 26.527, 19.202], [6.126, 25.389, 19.185], [3.974, 24.247, 19.172], [7.28, 28.85, 19.253], [5.046, 27.699, 19.224], [6.71, 9.712, 21.0], [4.509, 8.551, 21.0], [7.811, 7.389, 21.0], [5.609, 12.035, 21.0], [8.912, 10.873, 21.0], [6.71, 15.519, 21.0], [4.509, 14.358, 21.0], [7.811, 13.196, 21.0], [5.609, 17.842, 21.0], [8.912, 16.68, 21.0], [6.71, 21.326, 21.0], [4.509, 20.164, 21.0], [7.811, 19.003, 21.0], [5.609, 23.648, 21.0], [8.912, 22.487, 21.0], [6.71, 27.133, 21.0], [4.509, 25.971, 21.0], [7.811, 24.81, 21.0], [5.609, 29.455, 21.0], [8.912, 28.294, 21.0], [8.361, 9.131, 22.78], [6.16, 7.97, 22.78], [3.958, 6.809, 22.78], [7.26, 11.454, 22.78], [5.059, 10.293, 22.78], [8.361, 14.938, 22.78], [6.16, 13.777, 22.78], [3.958, 12.616, 22.78], [7.26, 17.261, 22.78], [5.059, 16.1, 22.78], [8.361, 20.745, 22.78], [6.16, 19.584, 22.78], [3.958, 18.422, 22.78], [7.26, 23.068, 22.78], [5.059, 21.906, 22.78], [8.361, 26.552, 22.78], [6.16, 25.391, 22.78], [3.958, 24.229, 22.78], [7.26, 28.875, 22.78], [5.059, 27.713, 22.78]]}, "run_times": ["search of a film's placings with PET-MAD (200 atoms): 145 s on 16 vCPUs (Intel Xeon).", "r²SCAN+rVV10 relaxation of a slab, 5 runs (80 to 200 atoms): 65 to 1,502 s each on 16 vCPUs (AMD EPYC, Intel Xeon).", "r²SCAN+rVV10 levels of a slab (200 atoms): 221 s on 16 vCPUs (AMD EPYC)."]}